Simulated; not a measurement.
{"formula": "La6CBi2N", "space_group": "Fm-3m", "property": "electric field gradients and quadrupole couplings", "method": {"name": "r²SCAN+rVV10", "program": "dft", "known_error": "In our tests on 74 crystals, 83 quadrupole couplings of various elements lay typically 10% from the measured ones, and within 25% four times in five, though small ones can be far off."}, "notes": ["The gradients are for atoms at rest. Vzz is the tensor's principal value of largest size. A coupling is the size of eQVzz/h, for the isotope's tabulated quadrupole moment Q (Stone, IAEA, INDC(NDS)-0833, 2021).", "Spin–orbit coupling is left out, which can move the gradients at and beside Bi. In our tests it moved some heavy elements' by next to nothing, and Bi's in Bi₂Se₃ by over half."], "values": {"sites": {"La": {"Vzz_1e21_V_per_m2": -35.6, "asymmetry": 0.0, "Vzz_axis": "along ⟨100⟩ (along its bonds to C and N)", "isotope": "139La", "quadrupole_coupling_size_MHz": 178, "highest_NQR_line_MHz": 38.0}, "C": {"Vzz_1e21_V_per_m2": 0.0}, "Bi": {"Vzz_1e21_V_per_m2": 0.0}, "N": {"Vzz_1e21_V_per_m2": 0.0}}}, "structure": {"cell": {"a": 10.293}, "sites": [["La", "24e", 0.2513, 0, 0], ["C", "4a", 0, 0, 0], ["Bi", "8c", 0.25, 0.25, 0.25], ["N", "4b", 0.5, 0.5, 0.5]], "relaxed_in": "r²SCAN+rVV10", "starting_structure": "a calculated one from the Alexandria database"}, "ground_state": {"method": "r²SCAN+rVV10", "program": "dft", "energy_above_hull_meV_per_atom": 33, "magnetic_order": "none"}, "notes_on_the_results": {"notes": ["Among the atoms of La, Vzz lies along 3 different directions."]}, "run_times": {"this_property": ["r²SCAN+rVV10 single point with electric field gradients (10 atoms, 11×11×11 k-mesh): 12 s on 16 vCPUs (AMD EPYC).", "r²SCAN+rVV10 single point with electric field gradients (10 atoms, 9×9×9 k-mesh): 20 s on 4 vCPUs (AMD EPYC).", "Together these used 4.5 vCPU-minutes."]}}